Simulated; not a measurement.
{"title": "In(CH₃)₂* → InCH₃* + CH₃(g), at a surface P atom on GaP(110)", "sort": "desorption of a radical", "process": "epitaxy on GaP from the vapour, or its doping, pretreatment or contamination", "equation": "In(CH₃)₂* → InCH₃* + CH₃(g)", "surface": "GaP(110): unreconstructed, and the face of cleavage rather than the usual one of growth. It is clean but for the reacting site. The site is two bonded surface atoms (Ga and P), of which the first bears CH₃ and the second In(CH₃)₂. The step takes place at the second of those two atoms. In the equation, * marks a group on the surface.", "series": [{"series": "desorption of a radical, as the reaction changes (crystal: GaP; face: (110); cover of the other sites: none; other atom's group: CH₃; at a surface P atom)", "what_changes": "the reaction", "here": "In(CH₃)₂* → InCH₃* + CH₃(g)"}, {"series": "desorption of a radical, as the crystal changes (reaction: In(CH₃)₂* → InCH₃* + CH₃(g); face: (110); cover of the other sites: none; group's atom: the anion; other atom's group: CH₃)", "what_changes": "the crystal", "here": "GaP, at a surface P atom"}], "method": {"slab": "The slab has 5 atomic layers, and was built at the bulk's r²SCAN+rVV10 lattice constants. Its lowest layer is held, as is the underside's ending of H. The top's reconstruction and cover were chosen, and weren't tested against others. For this record DFT relaxed all but the 24 held atoms of the slab's 85 (Ga₃₀InP₃₀C₃H₂₁), in a periodic cell of 11.53 by 10.87 Å at 90° (1.25 nm²) that is 27.5 Å high.", "dft": "Plane-wave PAW DFT in our DFT code, with a cutoff of 510 eV (around which the plane waves fade out), a 2×2 mesh of k-points shifted from Γ by 0.5 and 0.5 of a step, Gaussian smearing of 0.02 eV and a dipole correction. Each gas is one molecule in a box, at the same cutoff. Structures were converged on r²SCAN+rVV10's own forces, to 0.03 eV/Å unless a doubt says otherwise, by our optimiser, in which a learned potential only chooses the next point. Each energy is then a single point with a search for lower electronic states, magnetic ones included. The values in HSE06-D3(BJ), rev-vdW-DF2, RPBE and ωB97M-V are such single points on r²SCAN+rVV10's structures, and not those methods' own minima or saddles. RPBE has no dispersion term, so can put a state that dispersion binds, as it does a large adsorbed molecule, far too high.", "search": "Where a state's sites or forms were searched, that was done with the potential PET-MAD (PET-MAD-S 1.6, learned from r²SCAN without spin), with D3(BJ) added. DFT relaxed the lowest few, and its lowest is given, passing over any that were seen to have split or swapped atoms. A lower form may exist."}, "known_errors": ["Too few measurements were found to check this sort of step. Against the measured barrier to methyl's desorption from GaAs(001), whose face and coverage needn't be ours, r²SCAN+rVV10 was 0.37 eV too low (19% of its size). On the same structures the error was 0.26 eV (13%) in HSE06-D3(BJ), 0.36 eV (18%) in rev-vdW-DF2, 0.74 eV (38%) in RPBE.", "On our structures, mostly of non-metals, VASP's single points repeated 133 of r²SCAN+rVV10's barriers to 0.008 eV on average (1% of their mean size), and 159 reaction energies to 0.012 eV (1%). A finer k-mesh moved such values by under 0.01 eV on average (under 1%), and by 0.17 eV at most.", "Energies are electronic ones, extrapolated to no smearing, with no zero-point, thermal or entropy terms and no spin–orbit coupling. They hold for this slab and coverage, and the slab's size wasn't varied for this case."], "values": [{"quantity": "desorption energy", "definition": "The energy that it takes to break the In–C bond and carry the radical to the gas, with the surface relaxed before and after. No path between the two was calculated.", "eV": {"r²SCAN+rVV10": 2.11, "HSE06-D3(BJ)": 2.35, "rev-vdW-DF2": 2.16, "RPBE": 1.61}, "agreement": "The slab's 3 methods with dispersion agree on the sign, and span 0.24 eV, or 11% of r²SCAN+rVV10's value. RPBE, without dispersion, has the same sign as r²SCAN+rVV10."}], "states": {"about": "All of these are r²SCAN+rVV10's, unless a key names another method. An atom's number is its place in the cell, and a bonded neighbour is any atom within about 1.3 times the sum of the covalent radii, which at a saddle can be a mere contact. Atoms' moments are Hirshfeld's. A slab's gap and edges are those of the whole thin slab at its k-points, surface states and underside included, so they aren't the material's own. Those points omit Γ, so they can overstate even the slab's gap, and serve only to compare states. Where a molecule has no bound empty level, its LUMO is a state of its box. The dipole is the whole cell's, and is positive where its positive end is on top.", "each": [{"state": "the surface before", "formula": "Ga₃₀InP₃₀C₃H₂₁", "forms_relaxed_by_dft": 2, "bonded_neighbours_Å": {"In77": "C82 2.16, C78 2.16, P2 2.56", "C78": "H80 1.09, H81 1.09, H79 1.09, In77 2.16"}, "bader_charges_e": {"In77": 1.14, "C78": -0.41}, "gap_eV": {"r²SCAN+rVV10": 1.92, "HSE06-D3(BJ)": 2.39}, "band_edges_from_the_vacuum_eV": {"r²SCAN+rVV10": {"highest_filled": -5.23, "lowest_empty": -3.31}, "HSE06-D3(BJ)": {"highest_filled": -5.5, "lowest_empty": -3.11}}, "dipole_e_Å": 0.13, "positions_Å": "P2 3.87 1.24 14.96; In77 3.76 -0.82 16.49; C78 5.70 -1.43 17.23; H79 5.92 -0.79 18.08; H80 5.68 -2.47 17.56; H81 6.50 -1.27 16.51; C82 1.83 -1.47 17.23"}, {"state": "the surface after", "formula": "Ga₃₀InP₃₀C₂H₁₈", "forms_relaxed_by_dft": 2, "bonded_neighbours_Å": {"In77": "C78 2.17, P2 2.73, P3 2.73, Ga11 2.96"}, "bader_charges_e": {"In77": 0.89}, "moments_muB": {"cell": 1.0, "In77": 0.26, "Ga11": 0.18}, "gap_eV": {"r²SCAN+rVV10": 0.66, "HSE06-D3(BJ)": 0.99}, "band_edges_from_the_vacuum_eV": {"r²SCAN+rVV10": {"highest_filled": -5.17, "lowest_empty": -4.51}, "HSE06-D3(BJ)": {"highest_filled": -5.36, "lowest_empty": -4.37}}, "dipole_e_Å": 0.02, "positions_Å": "P2 3.97 1.17 15.00; P3 7.56 1.17 15.00; Ga11 5.77 -2.92 14.75; In77 5.77 -0.41 16.31; C78 5.77 -0.31 18.48"}, {"state": "CH₃ in the gas", "formula": "CH₃", "bonded_neighbours_Å": {"C1": "H4 1.08, H3 1.08, H2 1.08"}, "bader_charges_e": {"C1": -0.1}, "moments_muB": {"molecule": 1.0, "C1": 0.82}, "homo_lumo_gap_eV": {"r²SCAN+rVV10": 3.84, "HSE06-D3(BJ)": 4.4}}]}, "run_times": ["relaxations with the learned potential PET-MAD and D3(BJ), 2 runs (81 to 85 atoms): 92 to 178 s each on 8 vCPUs (AMD EPYC).", "r²SCAN+rVV10 relaxation in our DFT code, with the learned potential PET-MAD choosing the steps, 4 runs (81 to 85 atoms): 83 to 1,092 s each on 16 vCPUs (AMD EPYC, Intel Xeon).", "r²SCAN+rVV10 single point in our DFT code, with a search for lower electronic states, 4 runs (81 to 85 atoms): 115 to 381 s each on 16 vCPUs (AMD EPYC, AMD EPYC 9755, Intel Xeon, Intel Xeon Platinum 8259CL).", "rev-vdW-DF2 single point in our DFT code, with a search for lower electronic states, 2 runs (81 to 85 atoms): 195 to 347 s each on 16 vCPUs (Intel Xeon).", "RPBE single point in our DFT code, with a search for lower electronic states, 2 runs (81 to 85 atoms): 70 to 168 s each on 16 vCPUs (AMD EPYC, Intel Xeon).", "HSE06-D3(BJ) single point in our DFT code, with a search for lower electronic states, 2 runs (81 to 85 atoms): 833 to 1,245 s each on 16 vCPUs (AMD EPYC 9755, Intel Xeon).", "ωB97M-V single point in our DFT code, with a search for lower electronic states (85 atoms): 3,922 s on 16 vCPUs (Intel Xeon Platinum 8488C).", "r²SCAN+rVV10 relaxation of a molecule in our DFT code, with the learned potential PET-MAD choosing the steps (4 atoms): 38 s on 8 vCPUs (AMD EPYC).", "r²SCAN+rVV10 single point of a molecule in our DFT code, with a search for lower electronic states (4 atoms): 19 s on 8 vCPUs (AMD EPYC).", "rev-vdW-DF2 single point of a molecule in our DFT code, with a search for lower electronic states (4 atoms): 12 s on 8 vCPUs (AMD EPYC).", "RPBE single point of a molecule in our DFT code, with a search for lower electronic states (4 atoms): 8 s on 8 vCPUs (AMD EPYC).", "HSE06-D3(BJ) single point of a molecule in our DFT code, with a search for lower electronic states (4 atoms): 12 s on 8 vCPUs (AMD EPYC).", "ωB97M-V single point of a molecule in our DFT code, with a search for lower electronic states (4 atoms): 27 s on 8 vCPUs (AMD EPYC)."]}